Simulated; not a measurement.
{"fragment": "PH", "formula": "PH", "face": "CoSi(100)", "about": "Part of a network of reactions for the thermal atomic layer deposition of CoSi on itself. The slab was cut from the crystal at rev-vdW-DF2's lattice (a = 4.419 Å), and is 7.5 Å thick, with its lowest 50% of atoms held and Co and Si outermost. In rev-vdW-DF2 it had the lowest surface energy, by only 1 to 3%, of 29 endings of 6 low-index faces that aren't polar, each in its smallest cell, at chemical potentials midway between those of the film's equilibria with its two neighbouring solids. In rev-vdW-DF2's tests of this slab with Cl, CO and an adatom, a finer k-mesh than the energies' moved an energy of adsorption by up to 0.008 eV (0.5%), a wider cell (where the site was the same) by 0.005 eV (0.3%), and more held layers by 0.01 eV (0.7%), where the percentages are of those energies' mean size. The clean slab has no moment in rev-vdW-DF2, but r²SCAN+rVV10 has a magnetic state that is 20 meV an atom lower, which isn't used.", "method": "Plane-wave PAW DFT. rev-vdW-DF2 made the structures and vibrations, from starts that learned potentials proposed, and r²SCAN+rVV10, optB88-vdW and RPBE are single points on those structures. optB88-vdW is close kin to rev-vdW-DF2, so their agreement shows little, and RPBE has no dispersion, so it binds large fragments too weakly. A star marks what is adsorbed. Each fragment is alone in its cell on a clean face, where a film that grows is crowded and rough. Energies are electronic, with no zero-point energy unless they say so. The slab is Co48Si48, with its lowest 48 atoms held, in a cell of 1.17 nm² by 22.5 Å, with a dipole correction. Its k-mesh is 2×2 shifted for structures and 3×3 for energies, which are extrapolated from a Gaussian smearing of 0.2 eV. Each energy had a search for lower electronic states. rev-vdW-DF2's also tested for a magnet, and the other methods have spin only where it found one. Free molecules and solids were relaxed in rev-vdW-DF2 too, in cells and meshes of their own, and each method has one cutoff for them and the slab. Atoms count as bonded within 1.22 times the sum of their covalent radii plus 0.1 Å, and hollows of different stacking aren't told apart. Wavenumbers are with the slab held still, so by the reduced mass the stretch of a bond to one of its atoms is too low, by up to about half where that atom is much the lighter.", "search": "The learned potential PET-MAD relaxed 32 starts, which were made by docking it at random sites. It then tried 16 changes to the lowest. Another learned potential relaxed 48 more starts. DFT relaxed 5 of the proposed structures.", "known_errors": ["Against 9 binding energies of H, O and small molecules on Ru, Rh and Ir, derived from measurements, the mean absolute error was 0.33 eV (29% of the mean size) in rev-vdW-DF2, 0.49 (43%) in r²SCAN+rVV10, 0.33 (29%) in optB88-vdW and 0.29 (25%) in RPBE. In rev-vdW-DF2, all of them were too strong. RPBE's error is mostly that of NH₃ and two alkanes, which it binds too weakly or not at all. In rev-vdW-DF2, 7 differences between them of over 0.2 eV (0.61 on average) were 25% off, and 100% had the right sign. So rev-vdW-DF2 missed our pass mark (0.2 eV and 25%, with differences under 50% off and 85% right in sign). Trends between faces are barely tested. No measured case had a halogen, a precursor or a large ligand, or was on Mo or a compound.", "A random 75 early fragments were searched again, about three times as hard and from another seed. In rev-vdW-DF2 that found a state over 0.1 eV lower (3% of a mean formation energy) in 6 of them, by at most 0.8 eV. The larger ones among them had had about 50 to 65 starts on PET-MAD, where later ones have 112."], "first_starts_that_became_something_else_on_PET-MAD": {"H* + P*": 2}, "formation_energy_eV": {"reaction": "PH3(g) → PH* + H2(g)", "rev-vdW-DF2": -1.14, "r²SCAN+rVV10": -1.26, "optB88-vdW": -1.02, "RPBE": -0.63, "range": "0.63 eV, 62% of their mean size (0.24 eV without RPBE)", "signs": "agree"}, "in_rev-vdW-DF2": {"bonded": "P to 2 Co and 1 Si; H to 1 Co", "bonds_to_the_slab_Å": {"P1–Si(s)": [2.21], "P1–Co(s)": [2.31, 2.35], "H2–Co(s)": [1.57]}, "own_bonds_Å": {"P1–H2": 1.72}, "bader_charge_e": -0.59, "bader_charges_e": {"P1": -0.41, "H2": -0.18}, "work_function_eV": {"clean": 4.79, "with_it": 4.86}, "d_band_centre_of_the_bonded_atoms_when_clean_eV": -1.2, "largest_move_of_a_slab_atom_Å": 0.23, "wavenumbers_cm-1": "148 209 334 389 668 1627", "poses_and_their_eV_above_it_on_the_structures_mesh": [["P to 2 Co and 1 Si; H to 1 Co", 0.0], ["P to 1 Co and 1 Si", 0.3], ["P to 2 Co and 3 Si", 0.32]], "structure_Å": "P1 0.00 0.00 1.39; H2 0.99 -1.40 1.55; Co(s) 0.19 0.84 -0.79; Si(s) -1.56 -0.73 0.01; Co(s) 0.83 -1.65 0.01"}, "doubts": ["Some of these results are doubtful; see the notes after them."], "notes_on_the_results": {"doubts": ["In DFT 1 of its 5 starts didn't stay whole, and the lowest of those became H* + P*, so this minimum may be a high and short-lived one, whose energy is no guide to how strongly the face binds it."]}, "run_times": ["a search for a fragment's poses with the learned potential PET-MAD (98 atoms): 197 s on 16 vCPUs (Intel Xeon).", "relaxations with a learned potential, and not DFT (98 atoms): 6 s on one shared H100.", "rev-vdW-DF2 relaxation of a slab, 6 runs (96 to 98 atoms): 26 to 284 s each on 16 vCPUs (AMD EPYC, Intel Xeon).", "rev-vdW-DF2 single point on a slab, with a search for lower electronic states, 3 runs (96 to 98 atoms): 20 to 1,388 s each on 16 vCPUs (AMD EPYC, Intel Xeon).", "r²SCAN+rVV10 single point on a slab, with a search for lower electronic states, 2 runs (96 to 98 atoms): 140 to 515 s each on 16 vCPUs (AMD EPYC, Intel Xeon).", "optB88-vdW single point on a slab, with a search for lower electronic states, 2 runs (96 to 98 atoms): 38 to 46 s each on 16 vCPUs (AMD EPYC).", "RPBE single point on a slab, with a search for lower electronic states, 2 runs (96 to 98 atoms): 27 to 33 s each on 16 vCPUs (AMD EPYC).", "rev-vdW-DF2 force constants of an adsorbate by finite differences in the DFT code (98 atoms): 270 s on 16 vCPUs (AMD EPYC)."]}